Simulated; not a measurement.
{"series": "Core levels of the products of the adsorption of compounds of Al on amorphous Al₂O₃ with 7.2 OH per nm²", "what_changes": "the ligands", "about": "These values are gathered from the members' own records, and the series may have further members that aren't given here. A pair of members is compared in the methods that have both. The methods disagree on it if two put it in opposite orders, each by more than any stated margin, and it's otherwise too close to tell if one is within that margin. Signs are counted likewise. A percentage is null where the mean size is within the margin. Agreement between methods doesn't show that they're right.", "quantities": [{"quantity": "Al 2p3/2 binding energy from the clean face's vacuum level, in eV", "methods_and_checks": ["Plane-wave PAW DFT in VASP 6.6.1, as the difference of total energies with and without a core hole, corrected on a surface for the hole's periodic images. Each functional takes the same structure, which r²SCAN+rVV10 in our DFT code relaxed, mostly from a learned potential's proposal. Each element's binding energies are tied to one measured line, so the functionals' agreement on their size shows little, and it's their changes between members that test them. The runs have a frozen core, and on our test molecules r²SCAN's 2p shifts of Al, Si, P and S were on average 6 to 7% larger than all-electron PySCF's, by up to 0.6 eV, and some metals' were off by as large a share or more. A small shift whose initial- and final-state parts nearly cancel can be off by a larger one. A member with unlike atoms of an element gives the sort that its note names. Unless the quantity names an element, that atom can be of another element from one member to the next, as the one that binds comes first. Outside metals each face has its own zero, its vacuum level, so a change of binding energy between faces includes that of their potentials, and spectra wouldn't show it as it stands. Members can differ in their site and coverage, and their own records have the known errors."], "members": [{"member": "AlMe3", "note": "2p3/2 of Al in C2H6Al, bonded to 2 C, and to 2 O of the surface; its sort is unchecked against measurements", "r²SCAN": 78.35, "HSE06": 78.31, "PBEsol": 78.19}, {"member": "Al(NMe2)3", "note": "2p3/2 of Al in C6H19AlN3, bonded to 3 N, and to O of the surface; its sort is unchecked against measurements", "r²SCAN": 79.26, "HSE06": 79.24, "PBEsol": 79.05}], "agreement": {"margin": 0.1, "all methods": {"on_each_member's_sign": {"agree": 2, "disagree": 0}, "on_each_pair's_order": {"agree": 1, "disagree": 0}}, "HSE06 against r²SCAN": {"on_each_member's_sign": {"agree": 2, "disagree": 0}, "on_each_pair's_order": {"agree": 1, "disagree": 0}, "mean_difference": -0.03, "mean_absolute_difference_as_percent_of_the_mean_size": 0.0, "mean_absolute_difference_in_changes_between_members_as_percent_of_their_mean_size": 2.2}, "PBEsol against r²SCAN": {"on_each_member's_sign": {"agree": 2, "disagree": 0}, "on_each_pair's_order": {"agree": 1, "disagree": 0}, "mean_difference": -0.185, "mean_absolute_difference_as_percent_of_the_mean_size": 0.2, "mean_absolute_difference_in_changes_between_members_as_percent_of_their_mean_size": 5.5}}}, {"quantity": "shift of the named atom's line from the free molecule's, in eV", "methods_and_checks": ["Plane-wave PAW DFT in VASP 6.6.1, as the difference of total energies with and without a core hole, corrected on a surface for the hole's periodic images. Each functional takes the same structure, which r²SCAN+rVV10 in our DFT code relaxed, mostly from a learned potential's proposal. Each element's binding energies are tied to one measured line, so the functionals' agreement on their size shows little, and it's their changes between members that test them. The runs have a frozen core, and on our test molecules r²SCAN's 2p shifts of Al, Si, P and S were on average 6 to 7% larger than all-electron PySCF's, by up to 0.6 eV, and some metals' were off by as large a share or more. A small shift whose initial- and final-state parts nearly cancel can be off by a larger one. A member with unlike atoms of an element gives the sort that its note names. Unless the quantity names an element, that atom can be of another element from one member to the next, as the one that binds comes first. Outside metals each face has its own zero, its vacuum level, so a change of binding energy between faces includes that of their potentials, and spectra wouldn't show it as it stands. Members can differ in their site and coverage, and their own records have the known errors."], "members": [{"member": "AlMe3", "note": "2p3/2 of Al in C2H6Al, bonded to 2 C, and to 2 O of the surface; counted from free AlMe3's Al bonded to 3 C; its sort is unchecked against measurements", "r²SCAN": -0.99, "HSE06": -0.99, "PBEsol": -1.13}, {"member": "Al(NMe2)3", "note": "2p3/2 of Al in C6H19AlN3, bonded to 3 N, and to O of the surface; counted from free Al(NMe2)3's Al bonded to 3 N; its sort is unchecked against measurements", "r²SCAN": 0.58, "HSE06": 0.56, "PBEsol": 0.49}], "agreement": {"margin": 0.1, "all methods": {"on_each_member's_sign": {"agree": 2, "disagree": 0}, "on_each_pair's_order": {"agree": 1, "disagree": 0}}, "HSE06 against r²SCAN": {"on_each_member's_sign": {"agree": 2, "disagree": 0}, "on_each_pair's_order": {"agree": 1, "disagree": 0}, "mean_difference": -0.01, "mean_absolute_difference_as_percent_of_the_mean_size": 1.3, "mean_absolute_difference_in_changes_between_members_as_percent_of_their_mean_size": 1.3}, "PBEsol against r²SCAN": {"on_each_member's_sign": {"agree": 2, "disagree": 0}, "on_each_pair's_order": {"agree": 1, "disagree": 0}, "mean_difference": -0.115, "mean_absolute_difference_as_percent_of_the_mean_size": 14.6, "mean_absolute_difference_in_changes_between_members_as_percent_of_their_mean_size": 3.2}}}, {"quantity": "C 1s binding energy from the clean face's vacuum level, in eV", "methods_and_checks": ["Plane-wave PAW DFT in VASP 6.6.1, as the difference of total energies with and without a core hole, corrected on a surface for the hole's periodic images. Each functional takes the same structure, which r²SCAN+rVV10 in our DFT code relaxed, mostly from a learned potential's proposal. Each element's binding energies are tied to one measured line, so the functionals' agreement on their size shows little, and it's their changes between members that test them. The runs have a frozen core, and on our test molecules r²SCAN's 2p shifts of Al, Si, P and S were on average 6 to 7% larger than all-electron PySCF's, by up to 0.6 eV, and some metals' were off by as large a share or more. A small shift whose initial- and final-state parts nearly cancel can be off by a larger one. A member with unlike atoms of an element gives the sort that its note names. Unless the quantity names an element, that atom can be of another element from one member to the next, as the one that binds comes first. Outside metals each face has its own zero, its vacuum level, so a change of binding energy between faces includes that of their potentials, and spectra wouldn't show it as it stands. Members can differ in their site and coverage, and their own records have the known errors."], "members": [{"member": "AlMe3", "note": "1s of C in CH3, bonded to 3 H, and to Al of the surface; its sort is unchecked against measurements", "r²SCAN": 287.64, "HSE06": 287.69, "PBEsol": 287.73}, {"member": "Al(NMe2)3", "note": "1s of C in C6H19AlN3, bonded to 3 H and N; the mean of 4 at 291.20 and 2 at 291.86 in r²SCAN; its sort is unchecked against measurements", "r²SCAN": 291.42, "HSE06": 291.48, "PBEsol": 291.32}], "agreement": {"margin": 0.1, "all methods": {"on_each_member's_sign": {"agree": 2, "disagree": 0}, "on_each_pair's_order": {"agree": 1, "disagree": 0}}, "HSE06 against r²SCAN": {"on_each_member's_sign": {"agree": 2, "disagree": 0}, "on_each_pair's_order": {"agree": 1, "disagree": 0}, "mean_difference": 0.055, "mean_absolute_difference_as_percent_of_the_mean_size": 0.0, "mean_absolute_difference_in_changes_between_members_as_percent_of_their_mean_size": 0.3}, "PBEsol against r²SCAN": {"on_each_member's_sign": {"agree": 2, "disagree": 0}, "on_each_pair's_order": {"agree": 1, "disagree": 0}, "mean_difference": -0.005, "mean_absolute_difference_as_percent_of_the_mean_size": 0.0, "mean_absolute_difference_in_changes_between_members_as_percent_of_their_mean_size": 5.0}}}, {"quantity": "shift from the substrate's own line, of a surface atom that the species has changed, in eV", "methods_and_checks": ["Plane-wave PAW DFT in VASP 6.6.1, as the difference of total energies with and without a core hole, corrected on a surface for the hole's periodic images. Each functional takes the same structure, which r²SCAN+rVV10 in our DFT code relaxed, mostly from a learned potential's proposal. Each element's binding energies are tied to one measured line, so the functionals' agreement on their size shows little, and it's their changes between members that test them. The runs have a frozen core, and on our test molecules r²SCAN's 2p shifts of Al, Si, P and S were on average 6 to 7% larger than all-electron PySCF's, by up to 0.6 eV, and some metals' were off by as large a share or more. A small shift whose initial- and final-state parts nearly cancel can be off by a larger one. A member with unlike atoms of an element gives the sort that its note names. Unless the quantity names an element, that atom can be of another element from one member to the next, as the one that binds comes first. Outside metals each face has its own zero, its vacuum level, so a change of binding energy between faces includes that of their potentials, and spectra wouldn't show it as it stands. Members can differ in their site and coverage, and their own records have the known errors."], "members": [{"member": "AlMe3", "note": "2p3/2 of surface Al bonded to 4 O, and to C of the species; its sort is unchecked against measurements", "r²SCAN": -0.26, "HSE06": -0.25, "PBEsol": -0.23}, {"member": "Al(NMe2)3", "note": "1s of surface O bonded to 2 Al, and to Al of the species; its sort is unchecked against measurements", "r²SCAN": 0.14, "HSE06": 0.12, "PBEsol": 0.18}], "agreement": {"margin": 0.1, "all methods": {"on_each_member's_sign": {"agree": 2, "disagree": 0}, "on_each_pair's_order": {"agree": 1, "disagree": 0}}, "HSE06 against r²SCAN": {"on_each_member's_sign": {"agree": 2, "disagree": 0}, "on_each_pair's_order": {"agree": 1, "disagree": 0}, "mean_difference": -0.005, "mean_absolute_difference_as_percent_of_the_mean_size": 7.5, "mean_absolute_difference_in_changes_between_members_as_percent_of_their_mean_size": 7.5}, "PBEsol against r²SCAN": {"on_each_member's_sign": {"agree": 2, "disagree": 0}, "on_each_pair's_order": {"agree": 1, "disagree": 0}, "mean_difference": 0.035, "mean_absolute_difference_as_percent_of_the_mean_size": 17.5, "mean_absolute_difference_in_changes_between_members_as_percent_of_their_mean_size": 2.5}}}]}